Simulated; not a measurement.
{"formula": "Y3NbPt12", "space_group": "P4/mmm", "property": "plasma frequency and Fermi velocity", "method": {"name": "r²SCAN", "program": "The DFT code and BoltzTraP2 26.3.1", "known_error": "In our tests on 28 metals, its plasma frequencies missed the measured ones by 13% in the median and were mostly too high, most of all in the magnets Fe and FeSn, at 1.7 and 2.6 times the measured."}, "notes": ["BoltzTraP2 interpolated the bands from 3570 irreducible k-points. The sums over the Fermi surface are at 300 K, without spin–orbit coupling. The plasma frequency is Drude's, unscreened. All electrons are taken to have one mean free path λ, which isn't calculated. Correlations that make electrons heavier are left out."], "values": {"plasma_frequency_eV": 3.39, "rms_fermi_velocity_1e5_m_per_s": 4.19, "resistivity_times_mean_free_path_1e-16_ohm_m2": 20.7, "lowest_plasma_frequency_eV": 3.36, "highest_plasma_frequency_eV": 3.41, "resistivity_times_mean_free_path_along_best_axis_1e-16_ohm_m2": 20.2, "resistivity_times_mean_free_path_along_worst_axis_1e-16_ohm_m2": 21.7}, "structure": {"cell": {"a": 4.064, "c": 16.274}, "sites": [["Y", "1a", 0, 0, 0], ["Y", "2g", 0, 0, 0.2514], ["Nb", "1b", 0, 0, 0.5], ["Pt", "1c", 0.5, 0.5, 0], ["Pt", "1d", 0.5, 0.5, 0.5], ["Pt", "2h", 0.5, 0.5, 0.2563], ["Pt", "4i", 0, 0.5, 0.1273], ["Pt", "4i", 0, 0.5, 0.385]], "relaxed_in": "r²SCAN", "starting_structure": "a calculated one from the Alexandria database"}, "ground_state": {"method": "r²SCAN", "program": "dft", "energy_above_hull_meV_per_atom": 0, "magnetic_order": "none"}, "notes_on_the_results": {"notes": ["The plasma frequency is 3.41 eV in the ab plane and 3.36 along c, with a root mean square of 3.39. On their own k-mesh, these sums have 0.42 states per eV and atom at the Fermi level.", "The resistivity times λ is 20.2 × 10⁻¹⁶ Ω m² in the ab plane and 21.7 along c, with a harmonic mean of 20.7."]}, "run_times": {"this_property": ["r²SCAN single point with band energies, 17 runs (16 atoms, 196 k-points): from 9 s (bands at 40 k-points) to 51 s (bands at 320 k-points) on 16 vCPUs, summing to 8.8 min.", "BoltzTraP2, band interpolation and Boltzmann transport, 5 runs (16 atoms): from 3 s (12 bands, 40 irreducible k-points) to 15 s (12 bands, 1,309 irreducible k-points) on 4 vCPUs (Intel Xeon), summing to 34 s.", "BoltzTraP2, band interpolation and Boltzmann transport (16 atoms, 12 bands, 3,570 irreducible k-points): 68 s on 32 vCPUs (Intel Xeon).", "Together these used 3.0 vCPU-hours."]}}